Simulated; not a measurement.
{"formula": "C8H4N4O2Pb", "space_group": "C222_1", "property": "surface energy and band edges", "of": {"face": "(1 1 1)", "terminations": ["H, with N at 0.39 Å beneath it as cut", "H, with 2 N at 0.50 Å beneath it as cut"]}, "method": {"name": "r²SCAN+rVV10 on a slab, with HSE06 for the band edges that are marked so", "program": "dft", "known_error": "In our tests on ten faces, ionisation energies were on average 0.4 eV off in HSE06 and 0.8 in r²SCAN, and up to 1.1 and 1.7 too low (MgO), and seven faces' affinities 0.3 and 0.4 eV off on average, and up to 0.9 and 1.2; the surface energy is untested."}, "notes": ["The band edges are the crystal's own, and leave out the face's states in the gap, which either side may hold.", "The cut parts a slightly buckled plane of atoms, and a face that ends in the whole plane can have very different values.", "The cut breaks 2.2 Pb–N (2.55 Å) and 2.2 Pb–O (2.58 Å) bonds per nm², for the two new faces together.", "The slab's two sides differ, so its energy and stress are their means, and any pair of numbers is in the order of the terminations.", "The slab is bare and stoichiometric. A learned potential (PET-OMat) chose its cut and starting positions, from which r²SCAN+rVV10 relaxed it, with its middle held. A reconstruction may have been missed.", "The remaining notes are on the crystal's structure and ground state.", "The gap in r²SCAN+rVV10 is typically 20 to 30% too narrow, by our tests."], "caution": "The crystal's structure or ground state is in some doubt; see the notes after the results.", "values": {"mean_surface_energy_J_per_m2": 0.28, "ionisation_energy_eV": [6.73, 6.64], "electron_affinity_eV": [3.04, 2.95], "ionisation_energy_hse06_eV": [7.23, 7.14], "electron_affinity_hse06_eV": [2.66, 2.57], "filled_surface_states_above_valence_top_eV": 0.43, "mean_tensile_surface_stress_averaged_over_directions_N_per_m": 0.1, "outer_atoms_move_out_from_slab_middle_A": [{"H": -0.04}, {"H": -0.13}]}, "structure": {"cell": {"a": 7.006, "b": 17.06, "c": 7.329}, "sites": [["Pb", "4b", 0, 0.0617, 0.25], ["C", "4b", 0, 0.56, 0.25], ["C", "4b", 0, 0.6455, 0.25], ["C", "4b", 0, 0.8087, 0.25], ["C", "4b", 0, 0.8954, 0.25], ["C", "8c", 0.1072, 0.3134, 0.6201], ["C", "8c", 0.1064, 0.2322, 0.62], ["O", "8c", 0.0164, 0.0672, 0.6018], ["N", "8c", 0.092, 0.4407, 0.2617], ["N", "8c", 0.1544, 0.485, 0.7287], ["H", "8c", 0.1837, 0.3456, 0.5154], ["H", "8c", 0.1905, 0.1999, 0.5209]], "relaxed_in": "r²SCAN+rVV10", "starting_structure": "a measured one from the Crystallography Open Database", "slab": {"atoms": 190, "thickness_A": 24.3, "surface_cell": {"a": 9.22, "b": 10.14, "gamma": 105.2}}}, "ground_state": {"method": "r²SCAN+rVV10", "program": "dft", "energy_above_hull_meV_per_atom": 242, "magnetic_order": "none"}, "notes_on_the_results": {"notes": ["The values leave out spin–orbit coupling, which takes the crystal's gap from 3.69 to 3.67 eV, and can move both band edges.", "The remaining notes are on the crystal's structure and ground state.", "Its volume ends 5% smaller than in the measured structure from which it began."]}, "run_times": {"this_property": ["The learned potential PET-OMat, first guess at the structure, which DFT may not use (38 atoms): 14 s on 4 vCPUs (Intel Xeon).", "The learned potential PET-OMat, screening and relaxations of candidate slabs, 4 runs: from 5.6 min (at most 128 atoms, 1 face) to 11 min (at most 128 atoms, 9 faces) on 16 vCPUs (AMD EPYC), summing to 33 min.", "r²SCAN+rVV10 relaxation in a fixed cell, 5 runs (cell with vacuum): from 50 s (76 atoms, 9 k-points, 11 steps) to 3.4 min (76 atoms, 6 k-points, 15 steps) on 16 vCPUs, summing to 11 min.", "r²SCAN+rVV10 single point, 10 runs: from 6 s (38 atoms, 36 k-points) to 60 s (190 atoms, 6 k-points, cell with vacuum) on 16 vCPUs, summing to 4.3 min.", "r²SCAN+rVV10 single point (38 atoms, 30 k-points): 28 s on 4 vCPUs (AMD EPYC).", "r²SCAN+rVV10 single point with band energies, 2 runs (cell with vacuum): 48 s (114 atoms, 9 k-points, bands at 15 k-points) and 2.9 min (190 atoms, 6 k-points, bands at 14 k-points) on 16 vCPUs.", "r²SCAN+rVV10 single point with band energies (38 atoms, 3×3×3 k-mesh, bands at 1 k-point): 20 s on 4 vCPUs (AMD EPYC).", "HSE06 single point with band energies (38 atoms, 3×3×3 k-mesh, bands at 8 k-points): 51 s on 16 vCPUs (AMD EPYC).", "HSE06 single point, 2 runs (4 k-points, cell with vacuum): 33 s (76 atoms) and 2.6 min (114 atoms) on 16 vCPUs.", "Together these used 15 vCPU-hours.", "These runs were for 3 cuts of its faces together."]}}